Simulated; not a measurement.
{"formula": "CsGdO2", "space_group": "R-3m", "property": "band gap", "method": {"name": "HSE06, without phonons or spin–orbit coupling", "program": "dft", "known_error": "In our tests on 150 semiconductors to which it gave 1 to 4 eV, HSE06 missed the measured gap by 0.3 eV on average, and was up to about 1 eV too narrow in ionic ones."}, "notes": ["Whether the gap is direct is judged in the zone of the magnetic cell, which is twice as large as the crystal's primitive cell and folds its bands.", "HSE06 with spin–orbit coupling isn't set up here for magnets.", "The remaining notes are on the crystal's structure and ground state.", "r²SCAN can choose the wrong magnetic order, or give one to a crystal that really has none."], "values": {"band_gap_eV": 3.95, "gap_type": "indirect", "least_direct_gap_eV": 4.03, "band_gap_with_spin_orbit_eV": null}, "structure": {"cell": {"a": 3.588, "c": 20.594}, "sites": [["Cs", "3a", 0, 0, 0], ["Gd", "3b", 0, 0, 0.5], ["O", "6c", 0, 0, 0.2221]], "relaxed_in": "r²SCAN", "starting_structure": "a calculated one from the Alexandria database"}, "ground_state": {"method": "r²SCAN", "program": "dft", "energy_above_hull_meV_per_atom": 0, "band_gap_eV": 2.94, "magnetic_order": "antiferromagnetic"}, "run_times": {"this_property": ["HSE06 single point with band energies (8 atoms, 48 k-points, bands at 1 k-point, spin-polarised): 30 s on 16 vCPUs (Intel Xeon)."]}}